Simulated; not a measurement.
{"formula": "TaFe3", "space_group": "Fm-3m", "property": "Bader charges", "method": {"name": "r²SCAN, with Bader's analysis of the density", "program": "our DFT code", "known_error": "In our tests on over 100 crystals, our DFT code's and VASP's mean charges of an element differed by 0.01 e in the median, and by about 0.3 e at most, in perchlorates, where our DFT code's match a calculation with all the electrons."}, "notes": ["Sites are numbered by element in the order of the structure's list, and are given only where an element's atoms differ by 0.05 e or more.", "A Bader charge is not an oxidation state: in a salt it's usually smaller, and in an alloy it also counts how the atoms share the space.", "Our own script averages the atoms' charges, and gives any maximum of the density on a bond between two like atoms of a non-metal or metalloid to those atoms.", "Electrons between the atoms, as in an electride, count as an atom's unless the density has a maximum there.", "The values leave out spin–orbit coupling.", "The remaining notes are on the crystal's structure and ground state.", "r²SCAN puts the magnetic metals Cr, Fe and Co too low in energy beside many of their compounds, so one that has been made can seem unstable, most of all where that element is among its competing phases.", "r²SCAN can give a metal moments that are too large, or that the real one lacks, and can choose the wrong order."], "caution": "The crystal's structure or ground state is in some doubt; see the notes after the results.", "values": {"mean_charges_e": {"Ta": 0.92, "Fe": -0.31}, "charges_of_unlike_sites_e": {"Fe1": -0.02, "Fe2": -0.45}, "mean_basin_volumes_Å3": {"Ta": 14.0, "Fe": 12.6}}, "structure": {"cell": {"a": 5.915}, "sites": [["Ta", "4a", 0, 0, 0], ["Fe", "4b", 0.5, 0.5, 0.5], ["Fe", "8c", 0.25, 0.25, 0.25]], "relaxed_in": "r²SCAN", "starting_structure": "a calculated one from the Open Quantum Materials Database"}, "ground_state": {"method": "r²SCAN", "program": "our DFT code", "energy_above_hull_meV_per_atom": 48, "magnetic_order": "ferrimagnetic"}, "notes_on_the_results": {"notes": ["The remaining notes are on the crystal's structure and ground state.", "Another structure of this formula, one built by analogy with a form of Ta₃MnFe₈, in space group R3m, lies 47 meV per atom below the crystal."]}, "run_times": {"this_property": ["Our DFT code, r²SCAN single point with Bader charges (4 atoms, 16×16×16 k-mesh, spin-polarised): 24 s on 4 vCPUs (AMD EPYC)."]}}